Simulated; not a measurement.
{"formula": "Hg2OCl", "space_group": "C2/c", "property": "refractive index and optical absorption", "method": {"name": "r²SCAN by independent particles, moved to HSE06's gap, without excitons, local fields, phonons or spin–orbit coupling", "program": "dft", "known_error": "In our tests on 54 crystals with direct gaps over 1.2 eV, it missed the refractive index measured below the gap by 3% on average, while Abbe numbers were about a quarter too high, and absorption near the edge was often only half the measured."}, "notes": ["If p, d or f levels of Hg form a band edge, spin–orbit coupling mixes them, which can shrink the spread between polarisations.", "The onsets share the error of HSE06's gap. In our tests on 150 semiconductors to which it gave 1 to 4 eV, HSE06 missed the measured gap by 0.3 eV on average, and was up to about 1 eV too narrow in ionic ones.", "Coordinates of k are in the reciprocal axes of the conventional cell.", "The remaining notes are on the crystal's structure and ground state.", "The gap in r²SCAN is typically 20 to 30% too narrow, by our tests."], "caution": "The crystal's structure or ground state is in some doubt; see the notes after the results.", "structure": {"cell": {"a": 12.034, "b": 5.957, "c": 9.612, "beta": 105.44}, "sites": [["Hg", "4c", 0.25, 0.25, 0], ["Hg", "4e", 0, 0.5907, 0.25], ["Hg", "8f", 0.0493, 0.1928, 0.3956], ["O", "8f", 0.0792, 0.1769, 0.9385], ["Cl", "8f", 0.1924, 0.2882, 0.6435]], "relaxed_in": "r²SCAN", "starting_structure": "a measured one from the Crystallography Open Database"}, "values": {"refractive_index_at_long_wavelengths": 2.41, "electronic_permittivity": 5.8, "refractive_index_at_589_nm": 2.61, "refractive_index_at_589_nm_by_polarisation": {"at 15° from a": 2.39, "along b": 2.71, "at 31° from c": 2.72}, "birefringence_at_long_wavelengths": 0.25, "birefringence_at_589_nm": 0.334, "abbe_number": 7.1, "onset_of_direct_absorption_at_1_per_μm_eV": 2.89, "onset_above_band_gap_eV": 0.11, "onset_of_direct_absorption_at_10_per_μm_eV": 2.91, "direct_absorption_at_589_nm_per_μm": 0, "efficiency_of_an_ideal_solar_cell_0.5_μm_thick_by_direct_absorption_percent": 5.7}, "measured": ["Measured: refractive index 2.64 (terlinguaite, at 589 nm, biaxial crystal)."], "ground_state": {"method": "r²SCAN", "program": "dft", "energy_above_hull_meV_per_atom": 4, "magnetic_order": "none"}, "notes_on_the_results": {"notes": ["Every transition is moved up by 0.71 eV, which makes the least direct gap 2.89 eV, as in HSE06. The band gap in HSE06 is 2.78 eV, and without phonons nothing is absorbed between the two.", "The transition across r²SCAN's least direct gap, at the zone-boundary point k = (0.5, 0.5, 0), is allowed: its Kane energy 2|p|²/m is 2.07 eV, as a mean over polarisations.", "Some polarisation reaches 1 per μm at 2.89 eV, and at 3.14 eV all of them do, a spread of 0.26 eV. The first polarisation lies along b and the last at 43° from c, 90° apart.", "Up to 10 eV, the mean ε₂, smoothed, has peaks of 7.2 at 3.6 eV, 6.4 at 4.4 eV and 4.1 at 8.4 eV.", "Sunlight (AM1.5G) offers 3.3 mA/cm² above the band gap of 2.78 eV, of which a film 500 nm thick on a mirror, with no reflection at its front, absorbs 2.5 by direct transitions. With only the radiative loss of a perfect absorber with that gap, a film's efficiency would be 5.7%.", "The remaining notes are on the crystal's structure and ground state.", "Only estimates put some other structures of this formula higher, so one may still be lower. They rest partly on a stored DFT result in the DFT code's r²SCAN+rVV10, shifted by a fit to the scale of the DFT code's r²SCAN, and partly on a structure that a learned potential relaxed, and DFT didn't."]}, "run_times": {"this_property": ["HSE06 single point with band energies (16 atoms, 30 k-points, bands at 6 k-points): 44 s on 16 vCPUs (AMD EPYC).", "r²SCAN single point with independent-particle optics, 2 runs (16 atoms, 64 k-points): 25 s (1 k-point for the optics, 27 empty bands) and 15 min (64 empty bands) on 4 vCPUs (AMD EPYC).", "Together these used 75 vCPU-minutes."]}}